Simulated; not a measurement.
{"title": "Electromigration barriers: the Al vacancy on CuAl(20-1)", "crystal": {"formula": "CuAl", "structure": "space group C2/m", "space group": "C2/m (12)", "r²SCAN conventional cell's edges in Å, and its angles": [11.975, 4.066, 6.854, 90.0, 124.883, 90.0]}, "face": "A bare cut whose top atoms have shifted to the lowest form that was found within its own cell. The learned potentials PET-MAD and PET-OMat searched each of this plane's 8 cuts for such forms, and DFT relaxed their lowest few. Such a form can have a whole layer shifted, or atoms exchanged. Another cut was the lowest before that search, but in deeper slabs this form lies 0.21 J/m² (about 13% of the plane's surface energy) under it in r²SCAN. There was no search for a wider reconstruction. It has Al and Cu outermost. Those cuts are all between whole layers. A face with only part of its top layer wasn't among them, and can be lower.", "method": "Plane-wave PAW DFT, in a periodic slab of 75 atoms, 7.3 Å thick, with its lowest layers held, about 15 Å of vacuum and a dipole correction, at the perfect crystal's lattice at 0 K, with no spin–orbit coupling or zero-point energy. The learned potential PET-MAD proposed the starting structures, and gives none of the values. Structures and vibrations are r²SCAN's, without spin, with 0.25 eV of Gaussian smearing and k-points about 0.18 Å⁻¹ apart. Energies are single points on an interpolated mesh that is twice as fine, extrapolated from 0.15 eV of smearing to none, each with a search for lower electronic and magnetic states at 0.27 Å⁻¹. PBEsol and RPBE take those structures, scaled to their own volumes of the crystal. The smooth cutoff's middle is 450 eV in r²SCAN and 360 eV in the others. The vibrations of form 2, form 4, the saddle of hop 2 and the saddle of hop 4 were run separately, in 17 minutes on an H100, and aren't among its listed runs.", "lab_check": "This method missed its lab check. The main method differed from 11 measured barriers of a metal's own adatom, on faces of Al, Cu, Ir, Rh and W, by 22% on average (9 too high), and gave no value for 1 more. Our limit for passing is 20%. Vacancies, formation energies and compounds' faces are unchecked.", "our_tests": "In r²SCAN, on pure metals, larger slabs moved 47 defects' easiest barriers on average by 5% of their mean size (0.29 eV at most, and 8 by over 10%), their formation energies by 10% (0.22 eV, and 22), and 39 activation energies by 4% (0.28 eV, and 7). Denser k-points moved barriers and activation energies by under 1% on average, and δD's prefactor by up to twofold. Compounds' faces weren't tested so. A search can miss a lower form or route. ", "about": "As this defect travels it carries 1 Al atom the other way. A migration barrier is the highest saddle of the lowest route found on which the defect advances without end, over the lowest form that has the same atoms, which needn't lie on that route. How much it carries depends on its number too, so the activation energy adds its formation energy, with atoms taken from or given to the bulk. That is an effective energy at 300 °C, with the chemical potentials that the bulk's single defects set at the exact composition. δD is its number per area in equilibrium, with its vibrations' entropy, times its diffusion coefficient and an atom's volume, on a terrace with no steps or thermal expansion. Neither δD nor the activation energy is given where it forms for under 0.15 eV in this slab, since a face with so cheap a defect wouldn't stay in this form. Rates are from classical harmonic transition-state theory, with the forms in equilibrium with each other, and are poor for barriers under about 0.15 eV. All methods use r²SCAN's vibrations of all the free atoms, in which any mode under 0.9 THz counts as that, but for a saddle's unstable one. Diffusion is that of a walk on the listed hops. A hop with no prefactor of its own takes that of r²SCAN's limiting one, and a form with no vibrations of its own takes the entropy of r²SCAN's lowest. The walk's count of parallel paths can be threefold off. The temperatures stand for a working chip, an accelerated test and the hottest step in making its wiring, at zero pressure. The current's force isn't calculated here. Lengths are in Å, volumes in Å³, charges in e and moments in μB. Bader charges are rough, and are left out where the program found their basins unstable. In r²SCAN the Al vacancy on (20-1) rests at 0 K as Cu vacancy and Cu on Al's site, which is 0.27 eV lower, and its barrier counts from there.", "search": {"about": "The potential tried hops of near atoms of either element into an empty site, and of two in a chain where one alone fell back. The defect had to stay within about 5 Å across, with at most three further misplaced atoms or empty sites, and no deeper than 1.6 Å. That width left out its displaced neighbours. It sought no saddle over 7 eV. r²SCAN screened the likely hops by single points, and refined the lowest routes by climbing-image elastic bands.", "on the potential": {"forms": 32, "elastic bands": 109}, "in r²SCAN": {"single points": 25, "relaxations": 9, "elastic bands": 7}}, "effective formation energy of its lowest form, eV": {"r²SCAN": 0.3}, "supercell": [[10.164, -5.9908, 0.0], [10.164, 5.9908, 0.0], [0.0, 0.0, 23.0]], "top layers of the clean face, in r²SCAN": {"Al": {"mean Bader charge": 1.37}, "Cu": {"mean Bader charge": -1.8}}, "forms, with energies over each method's lowest": [{"form": 1, "energy, eV": {"r²SCAN": 0.0, "PBEsol": 0.0, "RPBE": 0.0}, "in r²SCAN": {"parts": [{"part": "Cu vacancy", "site's depth under the top": 0.3, "neighbours": {"Al": "2 at 2.17, 1 at 2.31, 2 at 2.37", "Cu": "1 at 2.49, 1 at 2.90"}, "neighbours in the perfect cell": {"Al": "2 at 2.42, 3 at 2.47, 1 at 2.60", "Cu": "1 at 2.73"}, "neighbours' mean Bader charges": {"Al": 1.11, "Cu": -1.54}}, {"part": "Cu on Al's site", "site's depth under the top": 1.6, "neighbours": {"Al": "2 at 2.41, 1 at 2.62, 1 at 2.66", "Cu": "2 at 2.47, 1 at 2.52, 2 at 2.53, 1 at 2.65"}, "Bader charge": -0.9}], "the parts' distances from each other, from an antisite's lattice site": [2.48], "structure": {"elements, in order": "Al20Cu15Al19Cu20", "positions": [[14.2296, -3.4002, 6.6967], [14.2296, -0.389, 7.2059], [12.1968, -1.4691, 8.8912], [4.0656, 1.5421, 9.4004], [8.1312, 2.5906, 6.6967], [18.2952, -0.389, 7.2059], [16.2624, -1.4691, 8.8912], [8.1312, 1.5421, 9.4004], [12.1968, 2.5906, 6.6967], [2.0328, -0.389, 7.2059], [10.164, 4.5217, 8.8912], [12.1968, 1.5421, 9.4004], [6.0984, -3.4002, 6.6967], [6.0984, -0.389, 7.2059], [4.0656, -1.4691, 8.8912], [16.2624, 1.5421, 9.4004], [10.164, -3.4002, 6.6967], [10.164, -0.389, 7.2059], [8.1312, -1.4691, 8.8912], [10.164, -4.4487, 9.4004], [12.1968, -1.9161, 6.5], [12.1968, -3.9244, 8.0486], [2.0328, 0.0581, 9.5971], [16.2624, -1.9161, 6.5], [6.0984, 2.0664, 8.0486], [6.0984, 0.0581, 9.5971], [10.164, 4.0747, 6.5], [10.164, 2.0664, 8.0486], [10.164, 0.0581, 9.5971], [4.0656, -1.9161, 6.5], [14.2296, 2.0664, 8.0486], [14.2296, 0.0581, 9.5971], [8.1312, -1.9161, 6.5], [8.1312, -3.9244, 8.0486], [18.2952, 0.0581, 9.5971], [14.2258, -1.9775, 10.9435], [12.1965, -2.821, 12.9731], [3.7924, -0.2162, 13.6156], [8.1474, 4.0226, 10.9881], [6.0846, 0.5874, 12.2513], [6.1437, 3.2977, 12.9503], [8.0911, -0.1762, 13.7946], [12.1969, 4.1717, 11.2374], [10.1497, 0.5633, 12.2175], [10.2661, 3.221, 13.021], [12.1967, -0.208, 13.7413], [6.0821, -1.968, 10.9884], [14.2439, 0.5637, 12.2174], [14.128, 3.2215, 13.0204], [16.3025, -0.1762, 13.7948], [10.1676, -1.9775, 10.9434], [18.3089, 0.5873, 12.2511], [8.086, -2.6931, 12.9505], [10.4373, 5.7744, 13.6158], [12.1967, -3.4705, 10.5366], [12.1969, -0.4325, 11.1075], [4.0898, 1.9925, 12.3065], [12.1967, 6.6147, 12.1909], [6.1097, 2.5259, 10.542], [16.2621, -0.4246, 11.1195], [8.1522, 1.9791, 12.3763], [5.9665, -1.5168, 13.548], [10.1816, 2.549, 10.5657], [10.1535, 5.5939, 11.0952], [12.1969, 1.9209, 12.2149], [10.15, -1.5538, 13.4995], [14.2121, 2.549, 10.5656], [4.0762, -0.3965, 11.0949], [16.2417, 1.9792, 12.3762], [14.2433, -1.5536, 13.4987], [8.1196, -3.4646, 10.5417], [8.1314, -0.4244, 11.1191], [10.1394, -3.9984, 12.3062], [8.2635, 4.4737, 13.5474]]}}}, {"form": 2, "energy, eV": {"r²SCAN": 0.18, "PBEsol": 0.17, "RPBE": 0.16}, "in r²SCAN": {"parts": [{"part": "Cu vacancy", "site's depth under the top": 0.3}, {"part": "Cu on Al's site", "site's depth under the top": 1.6}], "the parts' distances from each other, from an antisite's lattice site": [4.76], "its vibrations' entropy over form 1's, in k": 0.0, "its share of these defects at 300 °C": 0.05}}, {"form": 3, "energy, eV": {"r²SCAN": 0.2, "PBEsol": 0.2, "RPBE": 0.16}, "in r²SCAN": {"parts": [{"part": "Cu vacancy", "site's depth under the top": 0.3}, {"part": "Cu on Al's site", "site's depth under the top": 1.6}], "the parts' distances from each other, from an antisite's lattice site": [4.58]}}, {"form": 4, "energy, eV": {"r²SCAN": 0.27, "PBEsol": 0.31, "RPBE": 0.04}, "in r²SCAN": {"parts": [{"part": "Al vacancy", "site's depth under the top": 0.0}], "its vibrations' entropy over form 1's, in k": 0.0}}, {"form": 5, "energy, eV": {"r²SCAN": 0.49, "PBEsol": 0.51, "RPBE": 0.33}, "in r²SCAN": {"parts": [{"part": "Cu vacancy", "site's depth under the top": 0.3}, {"part": "Cu on Al's site", "site's depth under the top": 0.9}], "the parts' distances from each other, from an antisite's lattice site": [2.42]}}, {"form": 6, "energy, eV": {"r²SCAN": 0.72, "PBEsol": 0.76, "RPBE": 0.51}, "in r²SCAN": {"parts": [{"part": "Al vacancy", "site's depth under the top": 1.6}]}}, {"form": 7, "energy, eV": {"r²SCAN": 0.88, "PBEsol": 0.93, "RPBE": 0.56}, "in r²SCAN": {"parts": [{"part": "Al vacancy", "site's depth under the top": 0.9}]}}], "hops, with energies likewise": [{"hop": 1, "from form": 6, "to form": 4, "moves": ["Al goes 2.0 Å, from Al's site to Al's site"], "saddle, eV": {"r²SCAN": 0.75, "PBEsol": 0.77, "RPBE": 0.5}, "r²SCAN Vineyard prefactor from form 1, THz": 7.7}, {"hop": 2, "from form": 6, "to form": 1, "moves": ["Cu goes 2.94 Å, from Cu's site to Al's site"], "saddle, eV": {"r²SCAN": 0.94, "PBEsol": 0.99, "RPBE": 0.72}, "r²SCAN Vineyard prefactor from form 1, THz": 3.3}, {"hop": 3, "from form": 7, "to form": 5, "moves": ["Cu goes 2.14 Å, from Cu's site to Al's site"], "saddle, eV": {"r²SCAN": 0.97, "PBEsol": 0.98, "RPBE": 0.67}}, {"hop": 4, "from form": 7, "to form": 4, "moves": ["Al goes 2.67 Å, from Al's site to Al's site"], "saddle, eV": {"r²SCAN": 1.0, "PBEsol": 1.04, "RPBE": 0.67}, "r²SCAN Vineyard prefactor from form 1, THz": 4.1}, {"hop": 5, "from form": 1, "to form": 5, "moves": ["Al goes 2.58 Å, from Al's site to Al's site", "Cu goes 2.48 Å, from Al's site to Cu's site", "Cu goes 2.38 Å, from Cu's site to Al's site"], "saddle, eV": {"r²SCAN": 1.2, "PBEsol": 1.15, "RPBE": 0.99}, "r²SCAN Vineyard prefactor from form 1, THz": 160.0, "note": "To within 0.15 Å, its saddle is also that of this hop in another orientation, and they share its rate in the diffusion."}], "directions": {"along [0-10]": {"the hops in one period of r²SCAN's route, each in some orientation and sense": [1, 1], "limiting hop": {"r²SCAN": 1, "PBEsol": 1, "RPBE": 1}, "migration barrier, eV": {"r²SCAN": 0.75, "PBEsol": 0.77, "RPBE": 0.5, "spread": "0.26 eV, or 39% of their mean size"}, "form 1 isn't on this route, whose barrier from its own lowest form is, in eV": {"r²SCAN": 0.48, "PBEsol": 0.45, "RPBE": 0.46}, "activation energy, with its formation, eV": {"r²SCAN": 1.05, "PBEsol": 0.99, "RPBE": 0.84, "spread": "0.21 eV, or 22% of their mean size"}, "rates": {"r²SCAN unstable mode, i THz": 1.6, "r²SCAN Vineyard prefactor from form 1, in the fixed cell, THz": 7.7, "log10 of the passages over one such saddle each way, per second, over the number of defects in the lowest form": {"100 °C": {"r²SCAN": 2.7, "PBEsol": 2.5, "RPBE": 6.1, "spread": 3.6}, "300 °C": {"r²SCAN": 6.3, "PBEsol": 6.1, "RPBE": 8.4, "spread": 2.3}, "400 °C": {"r²SCAN": 7.3, "PBEsol": 7.2, "RPBE": 9.1, "spread": 1.9}}}, "log10 of the defect's own diffusion coefficient at 300 °C, in cm²/s": {"r²SCAN": -8.8, "PBEsol": -9.0, "RPBE": -6.8}, "log10 of δD, in cm³/s": {"100 °C": {"r²SCAN": -24.1, "PBEsol": -23.2, "RPBE": -21.2, "spread": 2.9}, "300 °C": {"r²SCAN": -19.1, "PBEsol": -18.6, "RPBE": -17.3, "spread": 1.8}, "400 °C": {"r²SCAN": -17.8, "PBEsol": -17.3, "RPBE": -16.2, "spread": 1.6}}, "limiting saddle, in r²SCAN": {"moving atoms": [{"element": "Al", "off the straight line": 0.14, "neighbours": {"Cu": "1 at 2.35, 1 at 2.40, 1 at 2.47", "Al": "1 at 2.86, 1 at 2.91"}, "Bader charge": 1.3}], "structure": {"elements, in order": "Al20Cu15Al19Cu20", "positions": [[14.2296, -3.4002, 6.6967], [14.2296, -0.389, 7.2059], [12.1968, -1.4691, 8.8912], [4.0656, 1.5421, 9.4004], [8.1312, 2.5906, 6.6967], [18.2952, -0.389, 7.2059], [16.2624, -1.4691, 8.8912], [8.1312, 1.5421, 9.4004], [12.1968, 2.5906, 6.6967], [2.0328, -0.389, 7.2059], [10.164, 4.5217, 8.8912], [12.1968, 1.5421, 9.4004], [6.0984, -3.4002, 6.6967], [6.0984, -0.389, 7.2059], [4.0656, -1.4691, 8.8912], [16.2624, 1.5421, 9.4004], [10.164, -3.4002, 6.6967], [10.164, -0.389, 7.2059], [8.1312, -1.4691, 8.8912], [10.164, -4.4487, 9.4004], [12.1968, -1.9161, 6.5], [12.1968, -3.9244, 8.0486], [2.0328, 0.0581, 9.5971], [16.2624, -1.9161, 6.5], [6.0984, 2.0664, 8.0486], [6.0984, 0.0581, 9.5971], [10.164, 4.0747, 6.5], [10.164, 2.0664, 8.0486], [10.164, 0.0581, 9.5971], [4.0656, -1.9161, 6.5], [14.2296, 2.0664, 8.0486], [14.2296, 0.0581, 9.5971], [8.1312, -1.9161, 6.5], [8.1312, -3.9244, 8.0486], [18.2952, 0.0581, 9.5971], [14.2047, -1.9529, 10.9389], [12.2149, -2.8894, 13.0003], [3.1933, 0.0808, 13.3405], [8.1447, 4.021, 10.9717], [6.0146, 0.5478, 12.3321], [6.1184, 3.3086, 12.9215], [8.1246, -0.1721, 13.7874], [12.1818, 4.1406, 11.1624], [10.1556, 0.567, 12.2064], [10.1155, 3.2244, 12.9733], [12.2056, -0.2239, 13.7399], [6.088, -1.9697, 10.9756], [14.2439, 0.6036, 12.2266], [14.2305, 3.374, 12.9897], [16.2824, -0.152, 13.798], [10.1993, -1.9737, 10.9434], [18.333, 0.5903, 12.2439], [8.1734, -2.7175, 12.9212], [10.4655, 5.84, 13.5431], [12.1995, -3.5065, 10.5522], [12.2017, -0.3766, 11.1071], [4.0695, 1.9989, 12.1982], [12.1373, 4.1229, 13.8286], [6.1126, 2.5023, 10.5524], [16.2713, -0.4131, 11.1279], [8.1045, 1.9471, 12.3164], [6.1384, -1.5722, 13.5313], [10.1887, 2.5345, 10.5538], [10.1702, 5.6002, 11.0738], [12.1989, 1.967, 12.3834], [10.1924, -1.5614, 13.4989], [14.1995, 2.5517, 10.5837], [4.0641, -0.398, 11.0797], [16.2696, 1.9945, 12.4014], [14.236, -1.5423, 13.48], [8.119, -3.4664, 10.5372], [8.1141, -0.4246, 11.1236], [10.2028, -4.0417, 12.2092], [8.1793, 4.5116, 13.541]]}}}, "across [0-10]": {"the hops in one period of r²SCAN's route, each in some orientation and sense": [5, 3, 4, 1, 2], "limiting hop": {"r²SCAN": 5, "PBEsol": 5, "RPBE": 5}, "migration barrier, eV": {"r²SCAN": 1.2, "PBEsol": 1.15, "RPBE": 0.99, "spread": "0.21 eV, or 19% of their mean size"}, "each method's limiting saddle over the plain Al vacancy on (20-1), eV": {"r²SCAN": 0.93, "PBEsol": 0.84, "RPBE": 0.95}, "activation energy, with its formation, eV": {"r²SCAN": 1.5, "PBEsol": 1.37, "RPBE": 1.33, "spread": "0.17 eV, or 12% of their mean size"}, "rates": {"r²SCAN unstable mode, i THz": 1.6, "r²SCAN Vineyard prefactor from form 1, in the fixed cell, THz": 160.0, "log10 of the passages over one such saddle each way, per second, over the number of defects in the lowest form": {"100 °C": {"r²SCAN": -2.0, "PBEsol": -1.3, "RPBE": 0.9, "spread": 2.9}, "300 °C": {"r²SCAN": 3.7, "PBEsol": 4.1, "RPBE": 5.5, "spread": 1.8}, "400 °C": {"r²SCAN": 5.3, "PBEsol": 5.6, "RPBE": 6.8, "spread": 1.5}}}, "log10 of the defect's own diffusion coefficient at 300 °C, in cm²/s": {"r²SCAN": -11.1, "PBEsol": -11.2, "RPBE": -9.2}, "log10 of δD, in cm³/s": {"100 °C": {"r²SCAN": -28.2, "PBEsol": -26.9, "RPBE": -25.8, "spread": 2.4}, "300 °C": {"r²SCAN": -21.4, "PBEsol": -20.8, "RPBE": -19.7, "spread": 1.7}, "400 °C": {"r²SCAN": -19.6, "PBEsol": -19.2, "RPBE": -18.1, "spread": 1.5}}, "limiting saddle, in r²SCAN": {"moving atoms": [{"element": "Al", "off the straight line": 0.72, "neighbours": {"Cu": "2 at 2.42, 2 at 2.56, 1 at 2.58, 1 at 2.79", "Al": "2 at 2.98"}, "Bader charge": 1.18}, {"element": "Cu", "off the straight line": 0.11, "neighbours": {"Al": "2 at 2.40, 1 at 2.46, 1 at 2.58, 2 at 2.78", "Cu": "2 at 2.55"}, "Bader charge": -1.32}, {"element": "Cu", "off the straight line": 0.05, "neighbours": {"Al": "1 at 2.43, 1 at 2.50, 1 at 2.56, 1 at 2.66, 1 at 2.68, 1 at 3.10", "Cu": "1 at 2.58, 1 at 2.88, 1 at 2.91"}, "Bader charge": -0.86}], "structure": {"elements, in order": "Al20Cu15Al19Cu20", "positions": [[14.2296, -3.4002, 6.6967], [14.2296, -0.389, 7.2059], [12.1968, -1.4691, 8.8912], [4.0656, 1.5421, 9.4004], [8.1312, 2.5906, 6.6967], [18.2952, -0.389, 7.2059], [16.2624, -1.4691, 8.8912], [8.1312, 1.5421, 9.4004], [12.1968, 2.5906, 6.6967], [2.0328, -0.389, 7.2059], [10.164, 4.5217, 8.8912], [12.1968, 1.5421, 9.4004], [6.0984, -3.4002, 6.6967], [6.0984, -0.389, 7.2059], [4.0656, -1.4691, 8.8912], [16.2624, 1.5421, 9.4004], [10.164, -3.4002, 6.6967], [10.164, -0.389, 7.2059], [8.1312, -1.4691, 8.8912], [10.164, -4.4487, 9.4004], [12.1968, -1.9161, 6.5], [12.1968, -3.9244, 8.0486], [2.0328, 0.0581, 9.5971], [16.2624, -1.9161, 6.5], [6.0984, 2.0664, 8.0486], [6.0984, 0.0581, 9.5971], [10.164, 4.0747, 6.5], [10.164, 2.0664, 8.0486], [10.164, 0.0581, 9.5971], [4.0656, -1.9161, 6.5], [14.2296, 2.0664, 8.0486], [14.2296, 0.0581, 9.5971], [8.1312, -1.9161, 6.5], [8.1312, -3.9244, 8.0486], [18.2952, 0.0581, 9.5971], [14.2429, -1.9845, 10.8911], [12.1969, -3.9428, 13.4168], [4.1512, -0.0151, 13.7854], [8.1643, 4.0201, 10.9954], [6.1501, 0.6062, 12.1868], [5.9991, 3.3429, 12.9218], [8.1884, -0.1746, 13.8111], [12.1967, 3.9864, 10.8472], [10.1691, 0.5343, 12.2308], [10.3388, 3.488, 12.9103], [12.1969, 0.053, 13.8521], [6.0653, -1.9707, 10.9954], [14.2245, 0.5345, 12.2305], [14.0547, 3.4878, 12.9103], [16.2048, -0.1749, 13.8108], [10.1507, -1.9846, 10.8911], [18.2435, 0.6062, 12.187], [8.2307, -2.6476, 12.9218], [10.0784, 5.9757, 13.7854], [12.1968, -3.4854, 10.6671], [12.1967, -0.4904, 11.1679], [4.0965, 1.9325, 12.1612], [12.1967, 5.5546, 12.7377], [6.1386, 2.5477, 10.5238], [16.2701, -0.4297, 11.1152], [8.1879, 2.0307, 12.484], [6.1043, -1.5314, 13.5603], [10.153, 2.4998, 10.5722], [10.2123, 5.5919, 11.1397], [12.1967, 1.941, 12.2157], [10.7561, -1.8297, 13.3074], [14.2405, 2.5, 10.572], [4.0172, -0.3989, 11.1397], [16.2057, 2.0308, 12.484], [13.6379, -1.8296, 13.3074], [8.091, -3.4432, 10.5239], [8.1236, -0.4297, 11.1152], [10.1332, -4.0583, 12.1613], [8.1252, 4.4594, 13.5603]]}}}}, "for reference, copper's vacancy on (111), calculated alike": {"migration barrier, eV": {"r²SCAN": 0.74, "PBEsol": 0.75, "RPBE": 0.63}, "activation energy, with its formation, eV": {"r²SCAN": 1.61, "PBEsol": 1.68, "RPBE": 1.35}}, "doubts": ["Some of these results are doubtful; see the notes after them."], "notes_on_the_results": {"doubts": ["In r²SCAN the Cu vacancy on (20-1) forms for under 0.15 eV, so in equilibrium this face wouldn't stay in this form."]}, "run_times": ["r²SCAN relaxation of the crystal, and its stresses in each functional, in the DFT code (10 atoms): 344 s on 16 vCPUs (AMD EPYC).", "r²SCAN relaxation of the clean face in the DFT code (15 atoms): 17 s on 16 vCPUs (AMD EPYC).", "r²SCAN relaxation, 10 runs (74 to 75 atoms): 10 to 25 s each on one H100.", "r²SCAN single point, with a search for lower electronic states, in the DFT code (75 atoms): 23 s on one H100.", "PBEsol single point, with a search for lower electronic states, in the DFT code, 13 runs (74 to 75 atoms): 88 to 471 s each on 16 vCPUs (AMD EPYC, Intel Xeon).", "RPBE single point, with a search for lower electronic states, in the DFT code, 13 runs (74 to 75 atoms): 125 to 498 s each on 16 vCPUs (AMD EPYC, Intel Xeon).", "r²SCAN vibrations in the DFT code (75 atoms): 2,303 s on 16 vCPUs (Intel Xeon).", "search for forms and paths on a learned potential (74 atoms): 604 s on 16 vCPUs (AMD EPYC).", "r²SCAN single points on proposed structures in the DFT code, 5 runs (74 atoms): 14 to 19 s each on one H100.", "r²SCAN climbing-image elastic band in the DFT code, 3 runs (74 atoms): 326 to 1,697 s each on 16 vCPUs (AMD EPYC, Intel Xeon).", "r²SCAN climbing-image elastic band in the DFT code, 4 runs (74 atoms): 24 to 52 s each on one H100.", "r²SCAN single point, with a search for lower electronic states, in the DFT code, 12 runs (74 atoms): 213 to 760 s each on 16 vCPUs (AMD EPYC, Intel Xeon).", "r²SCAN vibrations, for some of the atoms, in the DFT code, 7 runs (74 atoms): 91 to 136 s each on one H100."]}